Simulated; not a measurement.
{"formula": "La3CuSiSe7", "space_group": "P6_3", "property": "refractive index and optical absorption", "method": {"name": "r²SCAN+rVV10 by independent particles, moved to HSE06's gap, without excitons, local fields, phonons or spin–orbit coupling", "program": "dft", "known_error": "In our tests on 54 crystals with direct gaps over 1.2 eV, it missed the refractive index measured below the gap by 3% on average, while Abbe numbers were about a quarter too high, and absorption near the edge was often only half the measured."}, "notes": ["r²SCAN+rVV10 misplaces the f levels of La, so the transitions from or to them are unreliable.", "The onsets share the error of HSE06's gap. In our tests on 80 compounds of Cu or Ag, HSE06 missed the measured gap by 0.35 eV on average, and was usually too narrow.", "Coordinates of k are in the reciprocal axes of the conventional cell.", "The remaining notes are on the crystal's structure and ground state.", "r²SCAN+rVV10 puts Cu's and Ag's filled d levels too high, so such a compound's gap is typically 0.6 to 1.1 eV too narrow, and can close."], "caution": "Some of these results are doubtful; see the notes after them.", "values": {"refractive_index_at_long_wavelengths": 2.7, "electronic_permittivity": 7.32, "refractive_index_at_589_nm": 2.94, "refractive_index_at_589_nm_by_polarisation": {"across c": 2.97, "along c": 2.85}, "birefringence_at_long_wavelengths": 0.083, "birefringence_at_589_nm": 0.12, "abbe_number": null, "onset_of_direct_absorption_at_1_per_μm_eV": 2.78, "onset_above_band_gap_eV": 0.51, "onset_of_direct_absorption_at_10_per_μm_eV": 3.12, "direct_absorption_at_589_nm_per_μm": 0, "efficiency_of_an_ideal_solar_cell_0.5_μm_thick_by_direct_absorption_percent": 7.4}, "structure": {"cell": {"a": 10.713, "c": 6.099}, "sites": [["La", "6c", 0.1281, 0.3565, 0], ["Cu", "2a", 0, 0, 0.4748], ["Si", "2b", "1/3", "2/3", 0.5874], ["Se", "2b", "1/3", "2/3", 0.2191], ["Se", "6c", 0.0899, 0.2516, 0.4855], ["Se", "6c", 0.1079, 0.5837, 0.7292]], "relaxed_in": "r²SCAN+rVV10", "starting_structure": "a calculated one from the Materials Project"}, "ground_state": {"method": "r²SCAN+rVV10", "program": "dft", "energy_above_hull_meV_per_atom": 0, "magnetic_order": "none"}, "notes_on_the_results": {"notes": ["Every transition is moved up by 0.55 eV, which makes the least direct gap 2.50 eV, as in HSE06. The band gap in HSE06 is 2.27 eV, and without phonons nothing is absorbed between the two.", "The transition across r²SCAN+rVV10's least direct gap, at a point near k = (0.33, 0.25, 0), is weak: its Kane energy 2|p|²/m is 0.03 eV, as a mean over polarisations (0.05 across c and 0.00 along c). The first transition at that point whose mean Kane energy is 1 eV or more lies 1.34 eV higher.", "Some polarisation reaches 1 per μm at 2.75 eV, and at 2.96 eV all of them do, a spread of 0.21 eV. By axis, it is first reached at 2.75 eV across c and 2.96 eV along c.", "Up to 9 eV, the mean ε₂, smoothed, has peaks of 8.3 at 3.8 eV and 11 at 5.6 eV.", "The mean index rises by 0.2344 from 656 to 486 nm, for an Abbe number of 8.3, which doesn't count, since the crystal absorbs at or near those wavelengths.", "Sunlight (AM1.5G) offers 9.4 mA/cm² above the band gap of 2.27 eV, of which a film 500 nm thick on a mirror, with no reflection at its front, absorbs 4.1 by direct transitions. With only the radiative loss of a perfect absorber with that gap, a film's efficiency would be 7.4%.", "Spin–orbit coupling, which is left out, narrows the band gap by 0.08 eV, and may move the onsets by as much."]}, "run_times": {"this_property": ["HSE06 single point with band energies (24 atoms, 36 k-points, bands at 3 k-points): 1.9 min on 32 vCPUs (AMD EPYC).", "r²SCAN+rVV10 single point with independent-particle optics, 2 runs (24 atoms, 45 k-points): 42 s (1 k-point for the optics, 114 empty bands) and 16 min (182 empty bands) on 16 vCPUs (AMD EPYC).", "Together these used 5.4 vCPU-hours."]}}